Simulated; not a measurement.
{"formula": "TmAs", "space_group": "Fm-3m", "property": "relaxed structure and ground state", "method": {"name": "B3LYP", "program": "our DFT code", "in_general": "The crystal is relaxed with density functional theory in our DFT code, a plane-wave PAW code, using B3LYP, a hybrid functional that was fitted to molecules, with a fifth of exact exchange, with spin. DFT starts from a learned potential's guess (PET-MAD or PET-OMat) where that lies near the starting structure, and from the starting structure too where the guess goes far. A few collinear magnetic orders are tried wherever a moment survives, and the relaxation keeps the starting symmetry unless such an order lowers it. All this is at 0 K, for perfectly ordered crystals, without zero-point energy, spin–orbit coupling, a Hubbard U or long-range dispersion forces. Here r²SCAN relaxes each crystal first and searches its magnetic orders. B3LYP then relaxes it again on a coarser k-mesh, and its energy is corrected to the usual mesh by the change that r²SCAN shows between the two. In HSE06, where we tested it, that leaves an error of about 2 meV per atom in an insulator, and up to 20 in a metal. Where both functionals give a crystal no moments and a gap of over 0.15 eV, and r²SCAN shows that the coarser mesh displaces its structure, that is corrected in the same way.", "caveats": ["Holding 4f in the core can leave false steps in formation energy against La and Lu, which keep it in the valence. We haven't measured them in B3LYP. A frozen 4f shell overstates the lanthanides' contraction. In our r²SCAN tests against measured cells, insulators' volumes were typically 2% too large with Pr or Nd and 1 to 2% too small with Dy to Tm, against 0.5% too large with Y, La or Lu.", "Our PAW files hold the 4f electrons of Tm in the core, as those of a trivalent ion, so its 4f moments and levels are left out unless a method treats that shell by name."]}, "notes": ["Tm is calculated as trivalent, with its 4f electrons held in the core, so their moment and levels are left out. Its PAW file is pslibrary's, regenerated by Quantum ESPRESSO 7.5's atomic code with an added f projector that was set by agreement with VASP.", "Holding 4f in the core can leave false steps in formation energy against La and Lu, which keep it in the valence. We haven't measured them in B3LYP. A frozen 4f shell overstates the lanthanides' contraction. In our r²SCAN tests against measured cells, insulators' volumes were typically 2% too large with Pr or Nd and 1 to 2% too small with Dy to Tm, against 0.5% too large with Y, La or Lu.", "B3LYP began from r²SCAN's result, and ran on a coarser k-mesh. Its energy is corrected to the usual mesh by the change that r²SCAN shows between the two, which in a metal leaves it uncertain by 5 to 20 meV per atom."], "caution": "Some of these results are doubtful; see the notes after them.", "values": {"volume_Å3_per_atom": 24.28, "density_g_per_cm3": 8.34, "formation_energy_eV_per_atom": -1.715, "magnetic_order_without_4f_moments": "none"}, "structure": {"cell": {"a": 5.791}, "sites": [["Tm", "4a", 0, 0, 0], ["As", "4b", 0.5, 0.5, 0.5]], "relaxed_in": "B3LYP", "starting_structure": "a measured one from the Crystallography Open Database", "before_relaxation": {"space_group": "Fm-3m", "cell": {"a": 5.711}, "sites": [["Tm", "4a", 0, 0, 0], ["As", "4b", 0.5, 0.5, 0.5]]}}, "measured": ["Measured at an unlisted temperature: a = 5.711 Å (Wyckoff, Crystal Structures, volume 1, 1963; COD 9008750). The relaxed volume is 4.3% larger."], "notes_on_the_results": {"notes": ["Relaxed TmAs: space group Fm-3m, 2 atoms in the primitive cell, 24.28 Å³ per atom, 8.34 g/cm³", "Neighbours: Tm has 6 As at 2.90 Å [TmAs₆ octahedron]. As has 6 Tm at 2.90 Å.", "Formation energy: −1.715 eV per atom, from hcp Tm (space group P6_3/mmc, with weak ferrimagnetic 5d moments in B3LYP) and grey As (space group R-3m).", "Magnetism: no moments. Tm's 4f moment is left out, since its 4f electrons are held in the core. No lower state with moments came from a search in r²SCAN.", "r²SCAN had relaxed the crystal to 23.34 Å³ per atom.", "Band gap (B3LYP): not settled. The run ends with no gap, but an unscreened hybrid keeps a slight overlap of bands that its start had, so a gap of a few tenths of an eV isn't ruled out."]}, "run_times": {"this_calculation": ["Our DFT code, r²SCAN single point, 6 runs (2 atoms): from 2 s (6×6×6 k-mesh, spin-polarised) to 6 s (16×16×16 k-mesh) on 4 vCPUs, summing to 22 s.", "Our DFT code, r²SCAN relaxation, 2 runs (2 atoms, 4 steps): 5 s (2,000 k-points) and 17 s (17×17×17 k-mesh) on 4 vCPUs.", "Our DFT code, B3LYP relaxation (2 atoms, 1,024 k-points, 5 steps): 5.0 min on 16 vCPUs (Intel Xeon).", "Together these used 83 vCPU-minutes."]}}